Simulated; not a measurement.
{"formula": "SrCaAg2Br6", "space_group": "R3", "property": "band gap", "method": {"name": "HSE06, without phonons or spin–orbit coupling, but for the values that name the coupling", "program": "dft", "known_error": "In our tests on 80 compounds of Cu or Ag, HSE06 missed the measured gap by 0.35 eV on average, and was usually too narrow."}, "notes": ["Coordinates of k are in the reciprocal axes of the conventional cell."], "caution": "The crystal's structure or ground state is in some doubt; see the notes after the results.", "structure": {"cell": {"a": 7.231, "c": 20.067}, "sites": [["Ag", "3a", 0, 0, 0], ["Ag", "3a", 0, 0, 0.5054], ["Sr", "3a", 0, 0, 0.6913], ["Ca", "3a", 0, 0, 0.1875], ["Br", "9b", -0.0143, 0.6611, 0.926], ["Br", "9b", 0.0112, 0.3722, 0.762]], "relaxed_in": "r²SCAN+rVV10", "starting_structure": "a calculated one from the Alexandria database"}, "values": {"band_gap_eV": 3.43, "gap_type": "direct", "valence_top_at": "Γ", "conduction_bottom_at": "Γ", "least_direct_gap_eV": 3.43, "band_gap_with_spin_orbit_eV": 3.41}, "ground_state": {"method": "r²SCAN+rVV10", "program": "dft", "energy_above_hull_meV_per_atom": 37, "band_gap_eV": 2.62, "magnetic_order": "none"}, "notes_on_the_results": {"notes": ["The valence bands are as high at the zone-boundary point k = (0, 0.5, 1), to within 0.01 eV.", "The gap with spin–orbit coupling is HSE06's, less the 0.02 eV that the coupling takes from the gap in r²SCAN on this structure.", "The remaining notes are on the crystal's structure and ground state.", "The crystal's relaxation moved far from the starting structure."]}, "run_times": {"this_property": ["HSE06 single point with band energies (10 atoms, 50 k-points, bands at 2 k-points): 18 s on 16 vCPUs (AMD EPYC).", "r²SCAN single point, 2 runs (10 atoms): 13 s (50 k-points) and 20 s (5×5×5 k-mesh) on 4 vCPUs (Intel Xeon).", "r²SCAN single point with band energies, 3 runs (10 atoms, 50 k-points): from 19 s (bands at 19 k-points) to 40 s (bands at 31 k-points) on 4 vCPUs (Intel Xeon), summing to 88 s.", "r²SCAN+SOC single point with band energies (10 atoms, 50 k-points, with a search for the band edges over many further k-points): 17 s on 16 vCPUs (AMD EPYC).", "Together these used 17 vCPU-minutes.", "Of these, the runs added for a study of the band edges with spin–orbit coupling (methods run: r²SCAN, r²SCAN+SOC) used 13 vCPU-minutes.", "A calculation may also rest on runs that weren't added for it."]}}